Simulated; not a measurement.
{"formula": "Sc6O5N", "space_group": "C2/m", "property": "optical response and colour of a metal", "method": {"name": "r²SCAN", "program": "dft", "known_error": "In our tests on 21 metals, its reflectance near 633 nm missed the measured one by 4 percentage points in the median, but by 19 to 28 in copper, TiN and AuAl₂, and in an earlier test by 38 in VN."}, "notes": ["The spectrum is that of independent particles, without local fields or spin–orbit coupling. The free electrons' damping isn't calculated, but taken as 0.1 eV. The transitions between bands are smeared by 0.1 eV, and their lifetimes, which would smooth peaks and dips, are left out.", "A reflectance is a flat surface's at normal incidence, and the colour is that of its mirror reflection in daylight. They and ε are means over polarisations. The film is free-standing and has that mean ε, and the sunlight is AM1.5G. The sphere is far smaller than the wavelength, and a value for a range is a mean over photon energy.", "The lowest plasmon is taken as the first energy at which ε₁ rises through zero with an ε₂ under 2, or under 5 if that zero is sharp. The strongest peak of energy loss can lie far higher."], "structure": {"cell": {"a": 5.451, "b": 9.451, "c": 5.461, "beta": 109.42}, "sites": [["Sc", "4i", 0.2546, 0, 0.7417], ["Sc", "8j", 0.2435, 0.3378, 0.7425], ["O", "2a", 0, 0, 0], ["O", "4g", 0, 0.3321, 0], ["O", "4h", 0, 0.1673, 0.5], ["N", "2d", 0, 0.5, 0.5]], "relaxed_in": "r²SCAN", "starting_structure": "a calculated one from the Alexandria database"}, "values": {"unscreened_plasma_energy_of_free_electrons_eV": 5.24, "least_unscreened_plasma_energy_over_polarisations_eV": 4.61, "polarisation_of_plasmon_and_onset": "in the direction in which the crystal conducts best", "lowest_plasmon_eV": 3.66, "interband_onset_eV": null, "width_of_clear_window_above_plasmon_eV": 1.45, "reflectance_percent": {"450 nm": 75, "550 nm": 85, "633 nm": 89, "650 nm": 89}, "permittivity_at_633_nm": {"ε1": -11, "ε2": 2.4}, "interband_ε2": {"0.5 eV": 106, "0.75 eV": 43, "1 eV": 14, "1.25 eV": 6.9, "1.5 eV": 4.1, "2 eV": 1.9, "3 eV": 0.94, "5 eV": 0.66}, "plasmonic_quality_−ε1/ε2_at_633_nm": 4.5, "colour_CIELAB": {"L*": 94, "a*": -1, "b*": 8, "C*": 8}, "sunlight_absorbed_by_an_opaque_piece_percent": 15, "daylight_through_a_10_nm_film_percent": 69, "width_of_hyperbolic_range_eV": 0.0, "absorption_of_a_small_sphere_in_water_um2_per_um3": {"400 to 700 nm": 88, "700 to 1350 nm": 1.9}, "mean_interband_ε2_from_800_to_2500_nm": 29}, "ground_state": {"method": "r²SCAN", "program": "dft", "energy_above_hull_meV_per_atom": 46, "magnetic_order": "none"}, "notes_on_the_results": {"notes": ["The free electrons' plasma energy is 5.24 eV (5.7 at 4° from a, 5.4 along b and 4.6 nearly perpendicular to the ab plane). The plasmon is given for light polarised in the direction in which the crystal conducts best. With the transitions between bands, the lowest plasmon lies at 3.66 eV, where that polarisation's ε₁ rises through zero and ε₂, with the free electrons' part, is 0.72.", "Up to 8 eV, the mean ε₂ of the transitions between bands has a local peak of 1.3 at 5.3 eV. For light polarised in the direction in which the crystal conducts best, the ε₂ of the transitions between bands is already over 1 at 0.3 eV, the lowest energy that is looked at, so no onset is given. But it falls under 1 higher up. Counting only energies below 5 eV, it stays there longest from 2.66 eV, and that stretch ends at 5.11 eV. It stays under 1 from the plasmon up to 5.11 eV, which is a clear window of 1.45 eV.", "At 633 nm, depending on the polarisation, the reflectance runs from 87 to 90%, a contrast of 3 points.", "Between 0.5 and 5 eV, a small sphere of it in water absorbs with its most prominent peak at 2.73 eV, where its cross-section for each volume is 241 μm² per μm³ and ε is −3.4 + 1.1i. The sphere's plasmon needs ε₁ near −3.5 and a small ε₂."]}, "run_times": {"this_property": ["r²SCAN single point with independent-particle optics (12 atoms, 8×8×8 k-mesh, 127 bands, k·p interpolation between the k-points): 52 s on 16 vCPUs (AMD EPYC)."]}}